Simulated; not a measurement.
{"formula": "Tl3Cd2F7", "space_group": "I4/mmm", "property": "Bader charges", "method": {"name": "r²SCAN, with Bader's analysis of the density", "program": "our DFT code", "known_error": "In our tests on over 100 crystals, our DFT code's and VASP's mean charges of an element differed by 0.01 e in the median, and by about 0.3 e at most, in perchlorates, where our DFT code's match a calculation with all the electrons."}, "notes": ["A Bader charge is not an oxidation state: in a salt it's usually smaller, and in an alloy it also counts how the atoms share the space.", "Our own script averages the atoms' charges, and gives any maximum of the density on a bond between two like atoms of a non-metal or metalloid to those atoms.", "The values leave out spin–orbit coupling.", "The remaining notes are on the crystal's structure and ground state.", "Without spin–orbit coupling, the gap in r²SCAN of a halide of Tl or Pb is typically about 10% too narrow.", "With spin–orbit coupling a gap in r²SCAN is usually too narrow, so it needn't be nearer the real one than the gap without."], "structure": {"cell": {"a": 4.41, "c": 22.391}, "sites": [["Tl", "2a", 0, 0, 0], ["Tl", "4e", 0, 0, 0.1866], ["Cd", "4e", 0, 0, 0.401], ["F", "2b", 0, 0, 0.5], ["F", "4e", 0, 0, 0.3023], ["F", "8g", 0, 0.5, 0.0963]], "relaxed_in": "r²SCAN", "starting_structure": "a calculated one, made by putting other elements into a structure from the Materials Project or the Crystallography Open Database and relaxing it with the learned potential PET-OMat"}, "values": {"mean_charges_e": {"Tl": 0.88, "Cd": 1.49, "F": -0.8}, "mean_basin_volumes_Å3": {"Tl": 29.2, "Cd": 13.4, "F": 14.8}}, "ground_state": {"method": "r²SCAN", "program": "our DFT code", "energy_above_hull_meV_per_atom": 18, "magnetic_order": "none"}, "run_times": {"this_property": ["Our DFT code, r²SCAN single point with Bader charges (12 atoms, 243 k-points): 18 s on 4 vCPUs (Intel Xeon)."]}}